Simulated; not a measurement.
{"formula": "Fe2CoSi", "space_group": "P4mm", "property": "magnetocrystalline anisotropy and orbital moments", "method": {"name": "r²SCAN with spin–orbit coupling, in the projected form, by second variation, summed by tetrahedra", "program": "dft", "known_error": "On 20 ferromagnetic metals in our tests, given their measured structures and orders, it had the measured easy direction for 16 and the anisotropy constant within a factor of two for 10, but another order can reverse its sign. r²SCAN has no unique form for spins that can tilt. On 60 random magnets with small cells, in the DFT code but with smearing, older PAW data and coarser k-meshes, the spin–orbit part in its multicollinear form, which we trust less, differed from the projected form's by a median of 21%, and had the other sign for 6. In the projected form, second variation came within 10% of self-consistent runs for 56 of the 58 of those that had both."}, "notes": ["The anisotropy is for 0 K, and includes the dipolar energy. We haven't tested the orbital moments against measurements.", "The remaining notes are on the crystal's structure and ground state.", "r²SCAN puts the magnetic metals Cr, Fe and Co too low in energy beside many of their compounds, so one that has been made can seem unstable, most of all where that element is among its competing phases.", "r²SCAN can give a metal moments that are too large, or that the real one lacks, and can choose the wrong order."], "caution": "The crystal's structure or ground state is in some doubt; see the notes after the results.", "values": {"anisotropy_constant_MJ_per_m3": -0.75, "anisotropy_energy_meV_per_magnetic_atom": -0.068, "easy_plane_at_right_angles_to": "c", "direction_is_clear_of_the_k_point_error": true, "orbital_moments_μB": {"spins along c": {"Fe1": 0.031, "Fe2": 0.047, "Co": 0.038}, "spins along a": {"Fe1": 0.032, "Fe2": 0.044, "Co": 0.039}}}, "structure": {"cell": {"a": 2.836, "c": 5.447}, "sites": [["Fe", "1a", 0, 0, 0], ["Fe", "1b", 0.5, 0.5, 0.2536], ["Co", "1a", 0, 0, 0.5169], ["Si", "1b", 0.5, 0.5, 0.7608]], "relaxed_in": "r²SCAN", "starting_structure": "a calculated one from the Alexandria database"}, "ground_state": {"method": "r²SCAN", "program": "dft", "energy_above_hull_meV_per_atom": 102, "magnetic_order": "antiferromagnetic"}, "notes_on_the_results": {"notes": ["In the calculated order, spins are parallel out to 2.47 Å, and opposed in all of the Co–Fe1 pairs at 2.63 Å and in none at 2.82 Å. An element's sites are numbered as they come in the structure. The real crystal's pattern can be another.", "Spin–orbit coupling is added to the collinear state by second variation. In r²SCAN the spin moments within atomic spheres are Fe1 ±1.76, Fe2 ±3.00, Co ±1.32 μB. The magnetic atoms are taken to be those of Fe1, Fe2 and Co.", "The spins lie in the plane at right angles to c. Along c they cost 0.068 meV per magnetic atom more, so K = −0.75 MJ/m³, to within about 0.02 from the k-points and how they are summed.", "In meV per magnetic atom, the energy along a less that along c is made of +0.037 from spin–orbit coupling in second variation with smearing, +0.002 from removing the smearing and −0.107 from the dipolar fields between the atoms (without a sample's shape). Half the change in each element's spin–orbit energy is Fe +0.035, Co +0.000, Si +0.002. That splits what two elements cause together equally between them, and would add up to the first part if second order were exact.", "Orbital moments are means over a site's atoms, projected on orthogonalised (Löwdin) atomic orbitals, in second variation, and positive where parallel to the atom's spin.", "The dipolar part is summed over the spin density of the run without spin–orbit coupling. It leaves out each atom's field on itself, taking an atom to be all the points that lie nearest to it. With touching spheres as the atoms, it would be −0.106 meV per magnetic atom, in place of −0.107.", "In its projected form, r²SCAN sees the spin density only along the direction that is being tested, so a tilt of the spins away from that direction has no exchange field.", "The finest k-mesh has 3,888 points. The directions' energies are summed on it by tetrahedra, which have no smearing but converge more slowly with the k-mesh. The density, the spin and orbital moments and the elements' shares have a Gaussian smearing of 0.1 eV. The PAW data and the cutoff, of 561 eV, are the defaults of the DFT code.", "The remaining notes are on the crystal's structure and ground state.", "Another structure of this formula, one from the Materials Project in space group F-43m, lies 89 meV per atom below the crystal."]}, "run_times": {"this_property": ["r²SCAN single point (8 atoms, 486 k-points, spin-polarised): 24 s on 4 vCPUs (Intel Xeon).", "NumPy and SciPy, dipolar sum over the spin density: 4 s on 4 vCPUs (Intel Xeon).", "r²SCAN single point with force-theorem magnetic anisotropy, continued from the converged state (8 atoms, 486 k-points, 3,888-point k-mesh for the non-self-consistent bands, spin-polarised): 6.8 min on 4 vCPUs (Intel Xeon).", "Together these used 29 vCPU-minutes."]}}